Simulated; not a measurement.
{"material": "amorphous P₂O₅ on monolayer MoS₂", "family": "amorphous insulators on monolayer channels", "design": {"channel": "MoS2", "host": "P", "guest": null, "share": 0.2, "nitrogen": 0}, "what": "one periodic stack of amorphous P₂O₅ and monolayer MoS₂, with two interfaces", "formula": "Mo12H8O89P34S24", "method": "A stack is periodic, with one perfect trigonal prismatic sheet of 12 formula units between the two faces of a film of the insulator. The film was melted and quenched alone by the learned potential PET-MAD, with every mass set to 25 u, and four hydrogens on each face, which extra anions balance (two H₂O in an oxide). Restraints kept it within 21 Å, the anions apart, and each hydrogen on an anion near its face. That potential, with D3's dispersion, laid the sheet on the film and set the stack's height. Then r²SCAN+rVV10 relaxed its atoms for up to about eight steps at Γ, and r²SCAN at one other k-point lined up the sheet and the film's middle by the potentials at their atoms. The insulator's edges are medians over 6 cells of the glass alone, which PET-MAD quenched and r²SCAN relaxed. They are from PBE0 with 1/ε∞ of exact exchange, in one snapshot of PET-MAD's zero-point and 300 K vibrations. The sheet is cut from the 2H crystal, as r²SCAN+rVV10 relaxes that. Its edges are the free sheet's in HSE06, each moved as spin–orbit coupling moves r²SCAN's. The code is our DFT code, but for the crystal, the spin–orbit shifts and the glass's ε∞, which are VASP's.", "check_against_measurements": {"summary": "This method failed its check, against 20 barriers for holes by photoemission on MoS₂ and WS₂ of one or more layers. A change of insulator was 1.31 eV off (root mean square), where 0.5 was allowed and predicting no change gives 1.28. The values were 1.0 eV off, and the worst, one each of TiO₂ and ZnO, 2.5 eV. Three changes of channel on silica were 0.95 eV off, against 0.57. Six conduction edges by internal photoemission were from 0.4 eV too low to 1.4 eV too high. These figures are from before hydrogen was tethered to the anions in the melt. The channel's gap, which the barrier for electrons subtracts, is unchecked, as are the density, the permittivity and the bonds.", "properties": {}}, "caveats": ["The barriers rest on the dipoles of the film's faces, which the potential and the assumed amount of hydrogen set, and the standard errors leave that out. The potential feels no long-range field, and nothing keeps a film unpolarised. So a stack's barriers are for the film's middle, between faces whose own can differ by 2 eV. An insulator that is grown on a sheet may meet it quite differently, and its screening of the sheet's gap isn't included.", "A stack has a gap if r²SCAN gives it over 0.3 eV at its one k-point. The others are averaged in, and the mean is unsound if they are the majority.", "By our own rule, a cell is partly crystallised if its cations' strongest Bragg peak is over half a perfect crystal's. Glassy ones have 0.15 to 0.4 of it, and some lie between.", "The hybrid's gaps of these glasses can miss those of real films by about 2 eV either way. Silica's is 9.9 eV against a measured 8.9 (Afanas'ev and Stesmans, 2000).", "The quick quench leaves defects in some films, such as molecules of water, or silicon with under four anions."], "this_stack": {"electron_barrier_ev": 2.895, "hole_barrier_ev": 3.925, "r2scan_gap_at_one_k_point_ev": 0.016}, "mean_of_all_stacks": {"electron_barrier_ev": 2.733, "hole_barrier_ev": 4.087, "percent_with_a_gap": 68.75}, "partly_crystallised": false, "strongest_bragg_peak_of_the_cations": 0.235, "closest_pair_across_without_hydrogen": {"atoms": "S–O", "angstrom": 2.84}, "hydrogens_on_no_anion": 0, "oxygens_with_two_or_more_hydrogens": 0, "quench_ps": 15.3, "structure_from_learned_potential": {"lattice_angstrom": [[11.0, 0.0, 0.0], [-5.5, 9.526, 0.0], [0.0, 0.0, 27.224]], "sites_fractional": [["Mo", 0.1654, 0.6832, 0.0592], ["S", 0.8339, 0.3511, 0.0024], ["S", 0.8311, 0.3479, 0.116], ["Mo", 0.3319, 0.0163, 0.0582], ["S", 0.9992, 0.6827, 0.0019], ["S", 0.999, 0.6841, 0.1163], ["Mo", 0.1648, 0.1814, 0.057], ["S", 0.8315, 0.8482, 0.0012], ["S", 0.8314, 0.8497, 0.1154], ["Mo", 0.3316, 0.516, 0.0575], ["S", 0.9983, 0.1835, 0.0004], ["S", 0.9991, 0.1809, 0.115], ["Mo", 0.4988, 0.8495, 0.0575], ["S", 0.163, 0.5165, 0.0022], ["S", 0.1665, 0.5162, 0.116], ["Mo", 0.4976, 0.3482, 0.0575], ["S", 0.1652, 0.0142, 0.0007], ["S", 0.1658, 0.0172, 0.1152], ["Mo", 0.6651, 0.683, 0.058], ["S", 0.3319, 0.3493, 0.9999], ["S", 0.3298, 0.3482, 0.114], ["Mo", 0.8321, 0.0154, 0.0577], ["S", 0.4992, 0.6826, 0.0006], ["S", 0.4989, 0.6838, 0.1142], ["Mo", 0.6655, 0.1828, 0.0579], ["S", 0.3305, 0.8496, 0.0016], ["S", 0.3338, 0.8512, 0.1155], ["Mo", 0.833, 0.516, 0.0591], ["S", 0.4986, 0.1821, 0.0006], ["S", 0.4986, 0.1831, 0.1151], ["Mo", 0.9987, 0.8495, 0.0585], ["S", 0.6665, 0.5159, 0.0014], ["S", 0.6638, 0.5158, 0.1149], ["Mo", 0.9986, 0.349, 0.059], ["S", 0.6658, 0.0167, 0.0003], ["S", 0.6656, 0.0159, 0.1149], ["O", 0.1629, 0.5951, 0.7546], ["P", 0.2215, 0.2275, 0.281], ["P", 0.7966, 0.1614, 0.5826], ["O", 0.0222, 0.8359, 0.3346], ["O", 0.7618, 0.6545, 0.2321], ["P", 0.4249, 0.9444, 0.3352], ["O", 0.5394, 0.4566, 0.8615], ["O", 0.5589, 0.0375, 0.4586], ["O", 0.2991, 0.387, 0.2647], ["O", 0.1116, 0.4632, 0.6724], ["P", 0.7198, 0.6059, 0.2829], ["O", 0.6393, 0.6584, 0.803], ["O", 0.0796, 0.2031, 0.3079], ["O", 0.3927, 0.8236, 0.2977], ["O", 0.0294, 0.5088, 0.8277], ["O", 0.0482, 0.7113, 0.423], ["O", 0.1922, 0.7346, 0.5997], ["O", 0.8556, 0.5213, 0.9061], ["O", 0.2701, 0.5087, 0.9124], ["O", 0.9189, 0.9487, 0.2814], ["O", 0.381, 0.9606, 0.543], ["O", 0.6916, 0.4159, 0.5665], ["O", 0.0182, 0.0715, 0.7302], ["O", 0.2032, 0.1415, 0.4964], ["P", 0.9005, 0.8731, 0.3329], ["O", 0.0015, 0.1568, 0.4625], ["P", 0.4887, 0.9454, 0.5689], ["O", 0.2779, 0.9403, 0.339], ["O", 0.1306, 0.6985, 0.3086], ["P", 0.1091, 0.0022, 0.5323], ["O", 0.1587, 0.9004, 0.253], ["P", 0.8839, 0.0487, 0.4984], ["P", 0.4357, 0.9107, 0.4425], ["O", 0.2791, 0.7286, 0.6822], ["O", 0.7411, 0.2535, 0.9105], ["O", 0.4576, 0.2031, 0.8549], ["P", 0.3502, 0.6268, 0.8795], ["O", 0.3405, 0.282, 0.6416], ["O", 0.3651, 0.7694, 0.8967], ["O", 0.0451, 0.0925, 0.8236], ["O", 0.2384, 0.3754, 0.4761], ["O", 0.2368, 0.3395, 0.567], ["O", 0.2361, 0.6334, 0.2412], ["O", 0.7141, 0.381, 0.8347], ["O", 0.4004, 0.7656, 0.4662], ["O", 0.6305, 0.0896, 0.5735], ["P", 0.4903, 0.7191, 0.5038], ["O", 0.8893, 0.9435, 0.3758], ["O", 0.3497, 0.5861, 0.5313], ["P", 0.0819, 0.7258, 0.5641], ["O", 0.9303, 0.3977, 0.3005], ["O", 0.0951, 0.8899, 0.8378], ["P", 0.948, 0.0661, 0.7772], ["O", 0.2677, 0.5726, 0.3318], ["P", 0.1489, 0.8502, 0.3028], ["O", 0.4548, 0.6104, 0.2213], ["O", 0.5333, 0.3602, 0.7747], ["P", 0.6557, 0.6457, 0.6167], ["O", 0.7652, 0.93, 0.4759], ["O", 0.4823, 0.3898, 0.2121], ["O", 0.5766, 0.8528, 0.7914], ["O", 0.586, 0.4708, 0.4905], ["O", 0.1427, 0.3639, 0.7919], ["O", 0.4171, 0.553, 0.7157], ["O", 0.6913, 0.2859, 0.2542], ["P", 0.1325, 0.8035, 0.4621], ["O", 0.0821, 0.9048, 0.4827], ["O", 0.8327, 0.8955, 0.7891], ["P", 0.9806, 0.1065, 0.2631], ["P", 0.5465, 0.3309, 0.8258], ["O", 0.6716, 0.7633, 0.7219], ["O", 0.7732, 0.5092, 0.3029], ["O", 0.7646, 0.7244, 0.3232], ["P", 0.2195, 0.4351, 0.5274], ["P", 0.2914, 0.8391, 0.6459], ["P", 0.4512, 0.4883, 0.2442], ["O", 0.8515, 0.1504, 0.529], ["O", 0.4308, 0.8754, 0.3857], ["O", 0.2135, 0.1206, 0.889], ["P", 0.1668, 0.2184, 0.4551], ["O", 0.0636, 0.8558, 0.5668], ["P", 0.5521, 0.6356, 0.6928], ["P", 0.8033, 0.3783, 0.8788], ["O", 0.5481, 0.5295, 0.579], ["O", 0.7472, 0.6876, 0.888], ["O", 0.8672, 0.1408, 0.7806], ["P", 0.8315, 0.4163, 0.2708], ["O", 0.5535, 0.5265, 0.2906], ["O", 0.5318, 0.8386, 0.5467], ["O", 0.8406, 0.3217, 0.5845], ["O", 0.5117, 0.6665, 0.8767], ["O", 0.968, 0.0049, 0.5364], ["O", 0.3121, 0.1824, 0.3025], ["O", 0.2909, 0.9098, 0.4497], ["O", 0.1334, 0.7203, 0.5108], ["P", 0.1524, 0.4986, 0.7978], ["O", 0.1233, 0.1428, 0.2338], ["O", 0.5453, 0.0797, 0.3236], ["P", 0.6161, 0.617, 0.8587], ["O", 0.6383, 0.5654, 0.6675], ["P", 0.5697, 0.4306, 0.5417], ["O", 0.5636, 0.7088, 0.6385], ["O", 0.4327, 0.2851, 0.5536], ["P", 0.1177, 0.5843, 0.6972], ["O", 0.0867, 0.4324, 0.5318], ["O", 0.4455, 0.8888, 0.6228], ["P", 0.8388, 0.4314, 0.5441], ["P", 0.3064, 0.2539, 0.5905], ["P", 0.6743, 0.8059, 0.7784], ["O", 0.1999, 0.0915, 0.5784], ["O", 0.7912, 0.7351, 0.5943], ["O", 0.8407, 0.1059, 0.6223], ["O", 0.2974, 0.6112, 0.8252], ["O", 0.8776, 0.1307, 0.2392], ["O", 0.2658, 0.9534, 0.6554], ["O", 0.9453, 0.587, 0.5736], ["O", 0.9425, 0.3819, 0.8578], ["P", 0.0847, 0.0042, 0.861], ["O", 0.8918, 0.5068, 0.2231], ["O", 0.0159, 0.6325, 0.6903], ["P", 0.2538, 0.664, 0.2969], ["O", 0.9663, 0.9562, 0.902], ["O", 0.2088, 0.2114, 0.4055], ["H", 0.6465, 0.2096, 0.2785], ["H", 0.3156, 0.6235, 0.2281], ["H", 0.8559, 0.5713, 0.2168], ["H", 0.5554, 0.438, 0.1872], ["H", 0.3094, 0.1529, 0.8733], ["H", 0.8239, 0.5862, 0.8943], ["H", 0.8858, 0.8636, 0.8943], ["H", 0.3943, 0.8398, 0.8711]]}, "structure_after_r2scan": {"lattice_angstrom": [[11.0, 0.0, 0.0], [-5.5, 9.526, 0.0], [0.0, 0.0, 27.224]], "sites_fractional": [["Mo", 0.1066, 0.6935, 0.056], ["S", 0.773, 0.3614, 0.9997], ["S", 0.7724, 0.36, 0.1135], ["Mo", 0.2724, 0.027, 0.0559], ["S", 0.9398, 0.6943, 0.9991], ["S", 0.9404, 0.6942, 0.1135], ["Mo", 0.106, 0.1935, 0.0563], ["S", 0.7727, 0.8603, 0.9987], ["S", 0.773, 0.8616, 0.1134], ["Mo", 0.2728, 0.5277, 0.0562], ["S", 0.94, 0.1946, 0.9987], ["S", 0.939, 0.1938, 0.1133], ["Mo", 0.4395, 0.8611, 0.0558], ["S", 0.106, 0.5269, 0.9989], ["S", 0.1058, 0.5271, 0.1135], ["Mo", 0.438, 0.3592, 0.0561], ["S", 0.106, 0.0276, 0.9993], ["S", 0.106, 0.0267, 0.1134], ["Mo", 0.6063, 0.6945, 0.0564], ["S", 0.2722, 0.3603, 0.9991], ["S", 0.2724, 0.3604, 0.1136], ["Mo", 0.7732, 0.0279, 0.0558], ["S", 0.4398, 0.694, 0.9994], ["S", 0.4395, 0.6952, 0.1132], ["Mo", 0.6065, 0.1939, 0.0557], ["S", 0.2726, 0.8604, 0.9984], ["S", 0.2728, 0.8605, 0.1131], ["Mo", 0.7737, 0.5277, 0.0563], ["S", 0.4388, 0.1935, 0.9985], ["S", 0.439, 0.1923, 0.1128], ["Mo", 0.939, 0.8605, 0.0562], ["S", 0.6057, 0.527, 0.9993], ["S", 0.6064, 0.5268, 0.113], ["Mo", 0.9389, 0.3605, 0.0561], ["S", 0.6066, 0.0277, 0.9984], ["S", 0.6065, 0.0277, 0.113], ["O", 0.2052, 0.5898, 0.747], ["P", 0.2277, 0.2071, 0.2846], ["P", 0.7974, 0.1826, 0.5875], ["O", 0.0258, 0.8031, 0.3237], ["O", 0.776, 0.6234, 0.233], ["P", 0.4271, 0.908, 0.3341], ["O", 0.5646, 0.4273, 0.8563], ["O", 0.5586, 0.0272, 0.4521], ["O", 0.3113, 0.3652, 0.2667], ["O", 0.1932, 0.4874, 0.66], ["P", 0.7313, 0.5802, 0.2839], ["O", 0.6506, 0.6466, 0.8062], ["O", 0.0832, 0.1872, 0.308], ["O", 0.3996, 0.789, 0.2966], ["O", 0.0599, 0.496, 0.817], ["O", 0.0326, 0.729, 0.4263], ["O", 0.2123, 0.7589, 0.5976], ["O", 0.9054, 0.5196, 0.8998], ["O", 0.2606, 0.5247, 0.9111], ["O", 0.9194, 0.9316, 0.2811], ["O", 0.388, 0.9873, 0.5385], ["O", 0.7041, 0.4421, 0.5729], ["O", 0.0073, 0.0509, 0.7322], ["O", 0.2158, 0.1729, 0.4979], ["P", 0.9123, 0.8502, 0.3304], ["O", 0.0096, 0.1829, 0.4671], ["P", 0.4938, 0.9774, 0.5678], ["O", 0.2814, 0.9066, 0.3349], ["O", 0.1362, 0.6713, 0.2991], ["P", 0.1309, 0.0288, 0.5327], ["O", 0.1822, 0.8862, 0.2465], ["P", 0.8993, 0.0756, 0.505], ["P", 0.4345, 0.8956, 0.4405], ["O", 0.3132, 0.7496, 0.6784], ["O", 0.7941, 0.2502, 0.9081], ["O", 0.5001, 0.1782, 0.8482], ["P", 0.3664, 0.6186, 0.8763], ["O", 0.363, 0.3009, 0.643], ["O", 0.4154, 0.7764, 0.884], ["O", 0.0867, 0.0774, 0.8218], ["O", 0.2437, 0.4048, 0.4826], ["O", 0.2373, 0.3501, 0.572], ["O", 0.2491, 0.6017, 0.2366], ["O", 0.7543, 0.369, 0.8321], ["O", 0.4019, 0.7613, 0.4715], ["O", 0.6397, 0.119, 0.5665], ["P", 0.5021, 0.7372, 0.5121], ["O", 0.9178, 0.9206, 0.3756], ["O", 0.369, 0.6016, 0.5412], ["P", 0.0948, 0.7479, 0.565], ["O", 0.913, 0.3482, 0.3109], ["O", 0.1214, 0.8639, 0.8251], ["P", 0.9676, 0.0527, 0.784], ["O", 0.259, 0.5372, 0.3289], ["P", 0.1596, 0.8253, 0.2951], ["O", 0.4702, 0.5854, 0.2208], ["O", 0.5755, 0.3414, 0.77], ["P", 0.6789, 0.6858, 0.6221], ["O", 0.7739, 0.9592, 0.4847], ["O", 0.4865, 0.3605, 0.2113], ["O", 0.6069, 0.8543, 0.812], ["O", 0.6211, 0.5244, 0.4979], ["O", 0.169, 0.35, 0.78], ["O", 0.4474, 0.5636, 0.7215], ["O", 0.6771, 0.2559, 0.2638], ["P", 0.1352, 0.8169, 0.4622], ["O", 0.1172, 0.9403, 0.4834], ["O", 0.8547, 0.8842, 0.8003], ["P", 0.9901, 0.0903, 0.2621], ["P", 0.587, 0.3112, 0.8214], ["O", 0.6859, 0.7898, 0.7323], ["O", 0.7841, 0.4881, 0.3083], ["O", 0.7711, 0.7046, 0.322], ["P", 0.2293, 0.4588, 0.5358], ["P", 0.2986, 0.8569, 0.6474], ["P", 0.4622, 0.4617, 0.2441], ["O", 0.8806, 0.1801, 0.5394], ["O", 0.4243, 0.8387, 0.3859], ["O", 0.2533, 0.0796, 0.8833], ["P", 0.1759, 0.2514, 0.4587], ["O", 0.0785, 0.8784, 0.5667], ["P", 0.5792, 0.6636, 0.6999], ["P", 0.8506, 0.3722, 0.8753], ["O", 0.5671, 0.5602, 0.5881], ["O", 0.7573, 0.6584, 0.8901], ["O", 0.8942, 0.131, 0.7959], ["P", 0.8245, 0.3766, 0.2791], ["O", 0.564, 0.4972, 0.2903], ["O", 0.5288, 0.8592, 0.5521], ["O", 0.8482, 0.3442, 0.591], ["O", 0.5082, 0.609, 0.8824], ["O", 0.9881, 0.0274, 0.5386], ["O", 0.3101, 0.1579, 0.3099], ["O", 0.2912, 0.8978, 0.4441], ["O", 0.1372, 0.7347, 0.5108], ["P", 0.1859, 0.4864, 0.7896], ["O", 0.1359, 0.1211, 0.2366], ["O", 0.5516, 0.0426, 0.3254], ["P", 0.627, 0.5862, 0.8606], ["O", 0.6791, 0.6117, 0.6727], ["P", 0.5918, 0.4706, 0.5477], ["O", 0.5838, 0.7408, 0.6472], ["O", 0.4481, 0.326, 0.5528], ["P", 0.1672, 0.5844, 0.6891], ["O", 0.1026, 0.4671, 0.5415], ["O", 0.4555, 0.9438, 0.6234], ["P", 0.8492, 0.4544, 0.5498], ["P", 0.3234, 0.2781, 0.5922], ["P", 0.6953, 0.804, 0.7912], ["O", 0.2279, 0.1143, 0.578], ["O", 0.8059, 0.7778, 0.5954], ["O", 0.8113, 0.1129, 0.63], ["O", 0.3276, 0.5869, 0.8202], ["O", 0.8938, 0.1171, 0.2348], ["O", 0.2428, 0.9448, 0.6623], ["O", 0.9576, 0.6125, 0.5772], ["O", 0.9883, 0.3783, 0.8518], ["P", 0.1205, 0.9744, 0.8547], ["O", 0.8943, 0.458, 0.2306], ["O", 0.0466, 0.6057, 0.6819], ["P", 0.2573, 0.6315, 0.2922], ["O", 0.0051, 0.9215, 0.8965], ["O", 0.2179, 0.2545, 0.4084], ["H", 0.6304, 0.1765, 0.2872], ["H", 0.3309, 0.5935, 0.2247], ["H", 0.8603, 0.5199, 0.2188], ["H", 0.5337, 0.4056, 0.1804], ["H", 0.3492, 0.1174, 0.8668], ["H", 0.852, 0.5683, 0.894], ["H", 0.9196, 0.8339, 0.8882], ["H", 0.481, 0.837, 0.8582]]}, "definitions": "The barrier for holes is the channel's valence edge less the insulator's, and that for electrons is the insulator's conduction edge less the channel's. By our own rule, the glass's valence edge passes over one filled level for every 20 anions, which in oxides usually puts it 0.2 to 0.7 eV under the highest, and with nitrogen can put it further. Its conduction edge passes over up to as many empty levels that are spread over fewer than ten atoms.", "run_times": ["r²SCAN and HSE06 on the channel in our DFT code, 2 runs (3 to 12 atoms): 8 to 30 s each on 16 vCPUs (AMD EPYC, Intel Xeon).", "melt, quench and vibrations of the glass with PET-MAD, 6 runs (112 atoms): 2,227 to 4,585 s each on 4 vCPUs (AMD EPYC).", "r²SCAN relaxation of the glass in our DFT code, 6 runs (112 atoms): 419 to 1,302 s each on 16 vCPUs (AMD EPYC, Intel Xeon).", "levels of the glass in our DFT code, once with HSE06 and twice with dielectric-dependent PBE0, 6 runs (112 atoms): 231 to 445 s each on 16 vCPUs (AMD EPYC, Intel Xeon).", "melt and quench of the film with PET-MAD, 16 runs (131 atoms): 1,345 to 3,833 s each on 4 vCPUs (AMD EPYC, Intel Xeon).", "relaxation of the sheet on the film with PET-MAD and D3, 16 runs (167 atoms): 310 to 836 s each on 4 vCPUs (AMD EPYC, Intel Xeon).", "r²SCAN+rVV10 relaxation of the stack in our DFT code, 16 runs (167 atoms): 58 to 275 s each on 16 vCPUs (AMD EPYC, Intel Xeon)."]}